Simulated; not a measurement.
{"formula": "Na2LiAlH6", "space_group": "R-3", "property": "band gap", "method": {"name": "HSE06, without phonons or spin–orbit coupling, but for the values that name the coupling", "program": "dft", "known_error": "In our tests on crystals other than halides to which it gave 4 to 6 eV, HSE06 missed 14 measured band gaps by 0.4 eV on average, nearly always too narrow, and 28 edges of absorption by as much, either way."}, "notes": ["Coordinates of k are in the reciprocal axes of the conventional cell."], "values": {"band_gap_eV": 4.04, "gap_type": "indirect", "valence_top_at": "zone-boundary point k = (0, 0.5, 1)", "conduction_bottom_at": "Γ", "least_direct_gap_eV": 4.45, "least_direct_gap_at": "Γ", "band_gap_with_spin_orbit_eV": 4.04}, "structure": {"cell": {"a": 5.166, "c": 12.607}, "sites": [["Na", "6c", 0, 0, 0.2506], ["Li", "3a", 0, 0, 0], ["Al", "3b", 0, 0, 0.5], ["H", "18f", 0.0195, 0.4591, 0.2461]], "relaxed_in": "r²SCAN", "starting_structure": "a calculated one from the Alexandria database"}, "ground_state": {"method": "r²SCAN", "program": "dft", "energy_above_hull_meV_per_atom": 0, "band_gap_eV": 3.61, "magnetic_order": "none"}, "notes_on_the_results": {"notes": ["Spin–orbit coupling doesn't change the gap in r²SCAN on this structure, and so is taken not to change HSE06's."]}, "run_times": {"this_property": ["HSE06 single point (10 atoms, 4×4×4 k-mesh): 7 s on 16 vCPUs (Intel Xeon).", "r²SCAN+SOC single point with band energies (10 atoms, 98 k-points, with a search for the band edges over many further k-points): 3 s on 16 vCPUs (Intel Xeon).", "Together these used 2.7 vCPU-minutes.", "Of these, the runs added for a study of the band edges with spin–orbit coupling (methods run: r²SCAN+SOC) used 48 vCPU-seconds.", "A calculation may also rest on runs that weren't added for it."]}}